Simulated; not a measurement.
{"formula": "C4H6F4Li2N2O11S4", "space_group": "P-1", "property": "core-level binding energy in X-ray photoemission", "of": {"line": "S 2p3/2"}, "method": {"name": "HSE06 without the valence electrons' spin–orbit coupling, with a core electron taken out of one atom in a supercell of 132 atoms, and the valence electrons relaxed (ΔSCF)", "program": "dft", "known_error": "In our tests without moments, this calculation in HSE06 missed 25 measured lines of B to Ti by 0.45 eV on average, mostly on the low side."}, "notes": ["The hole leaves the supercell charged. The DFT code adds 0.79 eV for its periodic images, with the electrons' permittivity of 2.1 to 2.4 that it gives in r²SCAN.", "Counted from the valence band's top, an energy tells as much of that top as of the atom's charge, and a spectrum that is counted from the Fermi level would lie higher.", "The sites of S are numbered as the structure lists them, and a value without a site is the mean over its atoms.", "The energies are the calculation's own, with no measured line to set their scale. In the supercell, the DFT code's search for a lower state of the electrons was off. Satellites, vibrations and surfaces are left out.", "The remaining notes are on the crystal's structure and ground state.", "The gap in r²SCAN+rVV10 is typically 20 to 30% too narrow, by our tests."], "caution": "The crystal's structure or ground state is in some doubt; see the notes after the results.", "values": {"binding_energy_from_the_valence_band_top_eV": 166.22, "binding_energy_from_the_valence_band_top_by_site_eV": {"S1": 166.03, "S2": 166.17, "S3": 166.44, "S4": 166.25}, "counted_from": "the valence band's top"}, "structure": {"cell": {"a": 7.267, "b": 9.204, "c": 12.681, "alpha": 77.43, "beta": 77.21, "gamma": 73.43}, "sites": [["Li", "2i", 0.0227, 0.5022, 0.3267], ["Li", "2i", 0.3714, 0.4198, 0.8151], ["C", "2i", 0.0577, 0.8658, 0.6526], ["C", "2i", 0.1735, 0.7224, 0.7085], ["C", "2i", 0.3379, 0.729, 0.7642], ["C", "2i", 0.4852, 0.1226, 0.1934], ["N", "2i", 0.14, 0.7555, 0.0115], ["N", "2i", 0.5022, 0.3201, 0.484], ["H", "2i", 0.0175, 0.0599, 0.2865], ["H", "2i", 0.0461, 0.1583, 0.3868], ["H", "2i", 0.154, 0.9279, 0.5934], ["H", "2i", 0.3463, 0.1868, 0.2328], ["H", "2i", 0.488, 0.8284, 0.893], ["H", "2i", 0.4917, 0.0012, 0.2049], ["S", "2i", 0.0739, 0.2484, 0.9906], ["S", "2i", 0.2254, 0.7234, 0.1192], ["S", "2i", 0.291, 0.2979, 0.5021], ["S", "2i", 0.3822, 0.7103, 0.4184], ["O", "2i", 0.0964, 0.2311, 0.1016], ["O", "2i", 0.1641, 0.6092, 0.2051], ["O", "2i", 0.1505, 0.5943, 0.7162], ["O", "2i", 0.1637, 0.3404, 0.5997], ["O", "2i", 0.1457, 0.365, 0.911], ["O", "2i", 0.2076, 0.6607, 0.4588], ["O", "2i", 0.2213, 0.3484, 0.3999], ["O", "2i", 0.3608, 0.8679, 0.754], ["O", "2i", 0.4292, 0.7163, 0.0908], ["O", "2i", 0.4332, 0.6126, 0.8117], ["O", "2i", 0.5031, 0.3257, 0.6841], ["F", "2i", 0.1328, 0.8783, 0.1678], ["F", "2i", 0.201, 0.0932, 0.9505], ["F", "2i", 0.3251, 0.1175, 0.5207], ["F", "2i", 0.3135, 0.8926, 0.3957]], "relaxed_in": "r²SCAN+rVV10", "starting_structure": "a measured one from the Crystallography Open Database"}, "ground_state": {"method": "r²SCAN+rVV10", "program": "dft", "energy_above_hull_meV_per_atom": 274, "magnetic_order": "none"}, "notes_on_the_results": {"notes": ["The same calculation in plain r²SCAN gives a mean of 168.95 eV. Part of that difference is the core's own, and alike in all of the element's crystals.", "The remaining notes are on the crystal's structure and ground state.", "The crystal's relaxation moved far from the starting structure.", "Its volume ends 7% smaller than in the measured structure from which it began. The calculation leaves out thermal and zero-point expansion."]}, "run_times": {"this_property": ["HSE06 single point (66 atoms, 8 k-points): 65 s on 16 vCPUs (Intel Xeon).", "r²SCAN DFPT permittivity and Born charges with their ground state (66 atoms, 18 k-points, further k-points of its own for the field's response): 1.7 min on 16 vCPUs (Intel Xeon).", "pydefect, image-charge correction: 1 s on 4 vCPUs (AMD EPYC).", "HSE06 ΔSCF core-level binding energy from a ground state and a spin-polarised core-hole run, 4 runs (132 atoms, 4 k-points): 32 to 40 min each on 32 vCPUs (Intel Xeon), summing to 2.5 h.", "r²SCAN+rVV10 single point (66 atoms, 8 k-points): 9 s on 16 vCPUs (Intel Xeon).", "r²SCAN single point (66 atoms, 8 k-points): 8 s on 16 vCPUs (Intel Xeon).", "r²SCAN ΔSCF core-level binding energy from a ground state and a spin-polarised core-hole run, 4 runs (132 atoms, 4 k-points): 3.0 to 3.8 min each on 16 vCPUs (Intel Xeon), summing to 13 min.", "Together these used 84 vCPU-hours."]}}